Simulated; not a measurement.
{"formula": "BaPt4Ge12", "space_group": "Im-3", "property": "Bader charges", "method": {"name": "r²SCAN, with Bader's analysis of the density", "program": "our DFT code", "known_error": "In our tests on over 100 crystals, our DFT code's and VASP's mean charges of an element differed by 0.01 e in the median, and by about 0.3 e at most, in perchlorates, where our DFT code's match a calculation with all the electrons."}, "notes": ["A Bader charge is not an oxidation state: in a salt it's usually smaller, and in an alloy it also counts how the atoms share the space.", "Our own script averages the atoms' charges, and gives any maximum of the density on a bond between two like atoms of a non-metal or metalloid to those atoms.", "Electrons between the atoms, as in an electride, count as an atom's unless the density has a maximum there.", "The values leave out spin–orbit coupling."], "values": {"mean_charges_e": {"Ba": 1.28, "Pt": -0.96, "Ge": 0.21}, "mean_basin_volumes_Å3": {"Ba": 23.9, "Pt": 22.4, "Ge": 18.1}}, "structure": {"cell": {"a": 8.717}, "sites": [["Ba", "2a", 0, 0, 0], ["Pt", "8c", 0.25, 0.25, 0.25], ["Ge", "24g", 0, 0.1518, 0.3566]], "relaxed_in": "r²SCAN", "starting_structure": "a calculated one from the Materials Project"}, "ground_state": {"method": "r²SCAN", "program": "our DFT code", "energy_above_hull_meV_per_atom": 11, "magnetic_order": "none"}, "run_times": {"this_property": ["Our DFT code, r²SCAN single point with Bader charges (17 atoms, 256 k-points): 36 s on 4 vCPUs (AMD EPYC)."]}}